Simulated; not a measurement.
{"formula": "C7H6BNO2", "space_group": "Fdd2", "property": "spin–orbit splittings at the band edges", "method": {"name": "r²SCAN with spin–orbit coupling", "program": "dft", "known_error": "In our tests on 11 semiconductors with no atom heavier than tellurium, r²SCAN's split-off energies were typically 5% under the measured ones (in Carrier and Wei, arXiv:cond-mat/0403409), while its gaps are usually too narrow, and its spin splittings have had only one test against measurement (Sakano et al., arXiv:1205.3005)."}, "notes": ["The bands, and so the gap, were made self-consistent with spin–orbit coupling, with no atom moved.", "Coordinates of k are in the reciprocal axes of the conventional cell.", "The remaining notes are on the crystal's structure and ground state.", "In a crystal of molecules, the gap in r²SCAN+rVV10 was typically 35 to 45% narrower than by G₀W₀ in our tests."], "structure": {"cell": {"a": 11.129, "b": 30.007, "c": 7.719}, "sites": [["C", "16b", 0.0186, 0.1426, 0], ["C", "16b", 0.0343, 0.0625, 0.9729], ["C", "16b", 0.0511, 0.4429, 0.6042], ["C", "16b", 0.0688, 0.105, 0.922], ["C", "16b", 0.0666, 0.3634, 0.6321], ["C", "16b", 0.1012, 0.4061, 0.6846], ["C", "16b", 0.1166, 0.3242, 0.7121], ["H", "16b", 0.0743, 0.0336, 0.9109], ["H", "16b", 0.0788, 0.4759, 0.6451], ["H", "16b", 0.0656, 0.0772, 0.5627], ["H", "16b", 0.0852, 0.1607, 0.5395], ["H", "16b", 0.1172, 0.234, 0.7782], ["H", "16b", 0.1354, 0.1094, 0.8208], ["B", "16b", 0.0461, 0.1912, 0.9498], ["O", "16b", 0.0097, 0.2747, 0.5436], ["O", "16b", 0.1195, 0.2023, 0.8185], ["N", "16b", 0.0919, 0.2834, 0.6762]], "relaxed_in": "r²SCAN+rVV10", "starting_structure": "a measured one from the Crystallography Open Database"}, "values": {"r²SCAN_gap_without_the_coupling_eV": 3.73, "r²SCAN_gap_with_the_coupling_eV": 3.73, "valence_top_at": "near k = (0, 0, 0.33)", "conduction_bottom_at": "Γ", "valence_spin_splitting_meV": 0, "conduction_spin_splitting_meV": 0, "conduction_spin_splitting_coefficient_α_eV_Å": "under 0.05"}, "ground_state": {"method": "r²SCAN+rVV10", "program": "dft", "energy_above_hull_meV_per_atom": 327, "magnetic_order": "none"}, "notes_on_the_results": {"notes": ["Without the coupling, neither edge is a threefold level that lies clear of the other bands, so no split-off energy is given.", "Spins at the valence edge: the band's two branches lie within 1 meV of each other. The edge is a valley away from the k-points at which time reversal makes them meet, so it has no linear coefficient.", "Spins at the conduction edge: the band's two branches lie within 1 meV of each other. Near Γ they have no splitting that is linear in k, or one with a coefficient under 0.05 eV Å.", "The remaining notes are on the crystal's structure and ground state.", "Its volume ends 7% smaller than in the measured structure from which it began. The calculation leaves out thermal and zero-point expansion."]}, "run_times": {"this_property": ["r²SCAN single point (68 atoms, 15 k-points): 44 s on 4 vCPUs (Intel Xeon).", "r²SCAN single point (68 atoms, 64 k-points): 33 s on 16 vCPUs (Intel Xeon).", "r²SCAN single point with band energies, 2 runs (68 atoms, 15 k-points): 18 s (bands at 11 k-points) and 27 s (bands at 33 k-points) on 16 vCPUs (Intel Xeon).", "r²SCAN+SOC single point with band energies (68 atoms, 15 k-points, with a search for the band edges over many further k-points): 2.9 min on 16 vCPUs (Intel Xeon).", "Together these used 70 vCPU-minutes."]}}